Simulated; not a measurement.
{"formula": "TiPtSn", "space_group": "F-43m", "property": "Seebeck coefficient against doping and temperature", "of": {"carriers": "holes"}, "method": {"name": "Boltzmann equation at a constant relaxation time, on r²SCAN's bands with spin–orbit coupling", "program": "The DFT code and BoltzTraP2 26.3.1", "known_error": "In our tests on 18 doped crystals with gaps under 1 eV in r²SCAN, it missed 76 measured coefficients by 24 μV/K in the median, and nine in ten by under 100."}, "notes": ["BoltzTraP2 interpolated the bands from 117 k-points that symmetry leaves distinct, and misses further points near the edges by about 1 meV.", "Each mass is that of one parabolic band with as many holes and the same conductivity or Seebeck coefficient. Those are of the holes alone, and count the undoped crystal's own among them.", "While one sign of carrier conducts, the coefficient depends on how the relaxation time changes with energy, and not on its length. The second set of values has scattering in proportion to the density of states, which in doped crystals missed measurements by more, nearly always falling short, and sometimes had the wrong sign.", "Doping only moves the Fermi level in the static crystal's bands, which is crude at 10²¹ per cm³. Phonon drag and polarons are left out, and whether the crystal can be so doped or so heated isn't calculated.", "The remaining notes are on the crystal's structure and ground state.", "In an intermetallic compound, boride, carbide or silicide of a transition metal, the gap in r²SCAN can be too wide as well as too narrow.", "With spin–orbit coupling a gap in r²SCAN is usually too narrow, so it needn't be nearer the real one than the gap without."], "caution": "Some of these results are doubtful; see the notes after them.", "values": {"net_doping_per_cm3": [1e+18, 1e+19, 1e+20, 1e+21], "seebeck_coefficient_microvolt_per_K": {"300 K": [607, 410, 219, 73], "600 K": [689, 503, 308, 134], "900 K": [139, 479, 364, 183]}, "seebeck_coefficient_with_scattering_by_density_of_states_microvolt_per_K": {"300 K": [554, 357, 172, 43], "600 K": [637, 447, 253, 85], "900 K": [276, 452, 302, 120]}, "conductivity_over_relaxation_time_1e18_per_ohm_m_s": {"300 K": [0.02, 0.2, 2.0, 18], "600 K": [0.019, 0.19, 1.9, 17], "900 K": [0.094, 0.2, 1.7, 16]}, "undoped_seebeck_coefficient_microvolt_per_K": {"600 K": -42, "900 K": 36}, "undoped_seebeck_coefficient_with_scattering_by_density_of_states_microvolt_per_K": {"600 K": 115, "900 K": 203}, "undoped_conductivity_over_relaxation_time_1e18_per_ohm_m_s": {"600 K": 0.0029, "900 K": 0.091}, "undoped_carriers_of_each_sign_per_cm3": {"600 K": 7.6e+16, "900 K": 2.8e+18}, "fermi_level_below_the_valence_band_top_eV": {"300 K": [-0.12, -0.06, 0.01, 0.14], "600 K": [-0.29, -0.17, -0.05, 0.12], "900 K": [-0.4, -0.31, -0.13, 0.09]}, "conductivity_mass_in_electron_masses": {"300 K": [1.4, 1.4, 1.4, 1.5], "600 K": [1.5, 1.5, 1.5, 1.6], "900 K": [1.6, 1.6, 1.6, 1.7]}, "seebeck_mass_in_electron_masses": {"300 K": [2.4, 2.4, 2.4, 2.5], "600 K": [2.5, 2.5, 2.5, 2.6], "900 K": [2.6, 2.6, 2.6, 2.8]}, "highest_power_factor_over_relaxation_time_1e10_W_per_m_K2_s": {"300 K": 11, "600 K": 31, "900 K": 55}, "doping_at_that_power_factor_per_cm3": {"300 K": 3e+20, "600 K": 1e+21, "900 K": 1e+21}, "seebeck_coefficient_at_that_power_factor_microvolt_per_K": {"300 K": 131, "600 K": 134, "900 K": 183}, "gap_of_these_bands_eV": 0.87}, "structure": {"cell": {"a": 6.188}, "sites": [["Ti", "4a", 0, 0, 0], ["Pt", "4c", 0.25, 0.25, 0.25], ["Sn", "4b", 0.5, 0.5, 0.5]], "relaxed_in": "r²SCAN", "starting_structure": "a measured one from the Crystallography Open Database"}, "ground_state": {"method": "r²SCAN", "program": "dft", "energy_above_hull_meV_per_atom": 0, "magnetic_order": "none"}, "notes_on_the_results": {"notes": ["The undoped crystal's own electrons and holes change the coefficient by 10 μV/K or more up to 10¹⁸ per cm³ at 600 K and up to 10¹⁹ at 900 K, and the second set's often at heavier doping and lower temperature too. Those values hang on the gap, and on giving electrons and holes the same relaxation time.", "The bands have a gap of 0.87 eV, against a gap of 0.98 eV without spin–orbit coupling.", "Within 0.3 eV of their top, the valence bands have maxima at Γ (one valley, shared by 2 bands).", "The undoped values hang on the gap, and the coefficient above all on the assumption that electrons and holes have the same relaxation time. At 600 K the two sets disagree even in its sign, so the bands alone don't settle it. At 600 K they hold only for a perfect crystal, since a real one's defects can outnumber so few carriers. At 300 K the gap is too wide for the sums to give them.", "The highest power factor is sought among the dopings of 10¹⁷ to 10²¹ per cm³ that give the coefficient the carriers' own sign, and leave the Fermi level within 0.5 eV of the gap. At 600 and 900 K it is still rising at one of those limits."]}, "run_times": {"this_property": ["r²SCAN+SOC single point with band energies, 3 runs (3 atoms, 6×6×6 k-mesh): from 9 s (bands at 35 k-points) to 19 s (bands at 97 k-points) on 4 vCPUs, summing to 44 s.", "BoltzTraP2, band interpolation and Boltzmann transport (3 atoms, 16 bands, 117 irreducible k-points): 14 s on 4 vCPUs (AMD EPYC).", "BoltzTraP2, band interpolation and search for valleys (3 atoms, 16 bands, 117 irreducible k-points): 5 s on 4 vCPUs (AMD EPYC).", "Together these used 4.2 vCPU-minutes."]}}